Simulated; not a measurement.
{"formula": "Sr4OCl6", "space_group": "P6_3mc", "property": "relaxed structure and formation energy", "method": {"name": "r²SCAN+rVV10", "program": "dft", "known_error": "On compounds with a large volume per atom in our tests, it missed measured formation enthalpies by 0.06 eV per atom and volumes by 1.7% on average. Its competing phases and elements may have used any of our builds. Put on one zero, their energies agreed within 0.13 meV per atom in nine of ten, but about one magnetic run in fifty ended in another state."}, "notes": ["A learned potential took the relaxation's first steps, and DFT finished it. No distortion of lower symmetry was looked for, except any that an order of spins or orbitals brings, so the crystal may be unstable against one.", "The hull is built from a list of measured and predicted phases of these elements, in the same method. Most of those were relaxed by a learned potential and then loosely by DFT, which in a few left the potential's cell as it was.", "A label such as Sr1 counts that element's sites, in the structure's order.", "The formation energy is relative to fcc Sr (ferromagnetic in r²SCAN+rVV10, unlike the real metal; the moments lower that metal by about 8 meV per Sr atom), O₂ molecules and Cl₂ molecules.", "Our list of phases has no other structure of this formula, so none was compared.", "The gap of a halide in r²SCAN+rVV10 is typically 25 to 35% too narrow, by our tests."], "structure": {"cell": {"a": 9.436, "c": 7.162}, "sites": [["Sr", "2b", "1/3", "2/3", 0], ["Sr", "6c", 0.1964, 0.8036, 0.4313], ["O", "2b", "1/3", "2/3", 0.3271], ["Cl", "6c", 0.1401, 0.8599, 0.0387], ["Cl", "6c", 0.4672, 0.5328, 0.7196]], "relaxed_in": "r²SCAN+rVV10", "before_relaxation": {"source": "a measured one from the Crystallography Open Database", "space_group": "P6_3mc", "cell": {"a": 9.451, "c": 7.204}, "sites": [["Sr", "2b", "1/3", "2/3", 0], ["Sr", "6c", 0.1963, 0.8037, 0.4307], ["O", "2b", "1/3", "2/3", 0.3261], ["Cl", "6c", 0.1397, 0.8603, 0.0399], ["Cl", "6c", 0.4668, 0.5332, 0.7193]]}}, "values": {"formation_energy_eV_per_atom": -3.002, "energy_above_hull_meV_per_atom": 0, "cohesive_energy_eV_per_atom": 4.68, "band_gap_eV": 5.31, "gap_is_direct": false, "least_direct_gap_eV": 5.41, "density_g_per_cm3": 3.48, "volume_Å3_per_atom": 25.11, "magnetic_order": "none", "dimensions_of_bonding": 3, "is_polar": true, "nearest_neighbours_Å": {"Sr–O": 2.34, "Sr–Cl": 2.96}, "neighbours": {"Sr1": "1 O at 2.34 Å and 9 Cl (3 at 2.97, 3 at 3.17 and 3 at 3.62 Å)", "Sr2": "1 O at 2.36 Å and 7 Cl (3 at 2.96, 2 at 3.03 and 2 at 3.26 Å)", "O": "4 Sr (1 at 2.34 and 3 at 2.36 Å)", "Cl1": "4 Sr (3 at 2.96 and 1 at 3.17 Å)", "Cl2": "6 Sr at 2.97 to 3.62 Å"}, "shortest_distances_of_other_pairs_Å": {"Sr–Sr": 3.81}, "lowest_mixture_of_other_formulas": [{"formula": "SrCl2", "space_group": "Pnma", "share_of_atoms": 0.818, "formation_energy_eV_per_atom": -2.932, "structure_is_by_analogy": true}, {"formula": "SrO", "space_group": "Fm-3m", "share_of_atoms": 0.182, "formation_energy_eV_per_atom": -3.043, "structure_is_from": "the Materials Project"}], "energy_above_that_mixture_meV_per_atom": -50}, "measured": ["Measured at 293 K: a = 9.451 Å and c = 7.204 Å (Hagemann et al., European Journal of Solid State and Inorganic Chemistry 33, 1101, 1996; COD 4030845). The relaxed volume is 0.9% smaller. In the measured cell, the relaxed fractional coordinates put every atom within 0.02 Å of its measured place.", "Measured: density 3.44 g/cm³ (hexagonal, directly measured density).", "Measured: density 3.47 g/cm³ (hexagonal, X-ray density).", "Measured: volume 25.33 Å³/atom (293 K, diffraction)."], "notes_on_the_results": {"notes": ["Through its 1 O and 9 Cl, Sr1 shares faces with 9 Sr, edges with 3 Sr, and corners with 6 Sr. Through its 1 O and 7 Cl, Sr2 shares faces with 5 Sr, edges with 5 Sr, and corners with 6 Sr.", "The SrCl₂ in the mixture lies 9 meV per atom below a measured form, which is in space group Fm-3m (COD 1541509).", "The relaxed crystal is itself among the listed phases, one from the Materials Project, and the Materials Project or the COD lists a sample in its space group.", "No moments survive from a start with parallel spins.", "The band gap is indirect, from H to Γ. The least direct gap lies at Γ."]}, "run_times": {"relaxation_and_ground_state": ["r²SCAN+rVV10 single point, 2 runs (22 atoms): 11 s (96 k-points) and 13 s (36 k-points, spin-polarised) on 16 vCPUs (AMD EPYC).", "r²SCAN+rVV10 relaxation (22 atoms, 36 k-points, 5 steps): 14 s on 16 vCPUs (AMD EPYC).", "r²SCAN+rVV10 single point with band energies, 3 runs (22 atoms, 36 k-points): from 13 s (bands at 14 k-points) to 20 s (bands at 41 k-points) on 16 vCPUs (AMD EPYC), summing to 47 s.", "Together these used 23 vCPU-minutes."]}}